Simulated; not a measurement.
{"series": "A free film of antipolar orthorhombic (Pbca) Hf0.5Zr0.5O2 with (201) faces, at its crystal's own lattice, bare", "what_changes": "the thickness", "about": "These values are gathered from the members' own records, and the series may have further members that aren't given here. A pair of members is compared in the methods that have both. The methods disagree on it if two put it in opposite orders, each by more than any stated margin, and it's otherwise too close to tell if one is within that margin. Signs are counted likewise. A percentage is null where the mean size is within the margin. Agreement between methods doesn't show that they're right.", "quantities": [{"quantity": "the mean surface energy of its two faces, in J/m²", "methods_and_checks": ["Single points, in VASP unless another code is named, on r²SCAN+rVV10 structures that the learned potential PET-MAD searched, at 0 K with static nuclei. One-shot HSE06 is HSE06's energy and levels on r²SCAN+rVV10's orbitals, without self-consistency. r²SCAN+rVV10's bare surface energies, as means over Wulff shapes, against 17 measured on oxides, nearly all by calorimetry on powders: 28% off on average (our mark is 25%), and 7 are too large in size; the changes between them are 79% off (mark 50%), and 37 of 49 go the right way. This missed our marks. The measurements disagree too: monoclinic ZrO2 has 3.45 J/m² by its heat of solution (Radha et al., 2009), and 1.93 by that of adsorbing water (Drazin and Castro, 2015). r²SCAN+rVV10's shifts of the outer atoms, against 18 from diffraction on TiO2, Al2O3, MgO and ZnO: 64% off on average (our mark is 40%), and 12 are too large in size; 16 of 18 have the right sign. This missed our marks. A search with twice the effort, from another seed, found a lower form, by over 0.02 J/m², in 0 of 40 bare films that keep their phase. The largest gain was 0.00 J/m², or 0% of their mean surface energy. The records give the forms so found, but a film with no such start may have missed as much."], "members": [{"member": "3 layers", "note": "A film that we count as having left this phase is 0.29 J/m² lower in r²SCAN+rVV10. Any faces with which it leaves its phase are passed over, so its faces needn't be those that it has at other thicknesses. It was cut through a plane of cations, which left at least one face grooved or stepped, with its outer plane only partly filled. Its layers here are equal groups of cations in order of their heights as cut, and one may span two planes. It's so thin that our marks say little about its phase. Its cut leaves two unlike faces.", "r²SCAN+rVV10": 1.957, "r²SCAN": 1.7, "PBEsol": 1.594, "LDA": 1.872, "one-shot HSE06": 1.533, "HSE06": 1.528}, {"member": "5 layers", "note": "A film that we count as having left this phase is 0.02 J/m² lower in r²SCAN+rVV10.", "r²SCAN+rVV10": 1.873, "r²SCAN": 1.625, "PBEsol": 1.518, "LDA": 1.761, "one-shot HSE06": 1.508}, {"member": "7 layers", "r²SCAN+rVV10": 1.858, "r²SCAN": 1.613, "PBEsol": 1.511, "LDA": 1.755, "one-shot HSE06": 1.505}, {"member": "8 layers", "r²SCAN+rVV10": 1.877, "r²SCAN": 1.631, "PBEsol": 1.527, "LDA": 1.771, "one-shot HSE06": 1.519}, {"member": "12 layers", "r²SCAN+rVV10": 1.869, "r²SCAN": 1.622, "PBEsol": 1.52, "LDA": 1.763, "one-shot HSE06": 1.51}], "agreement": {"margin": 0.02, "all methods": {"on_each_member's_sign": {"agree": 5, "disagree": 0}, "on_each_pair's_order": {"agree": 3, "disagree": 0, "too_close_to_tell": 7}}, "r²SCAN against r²SCAN+rVV10": {"on_each_member's_sign": {"agree": 5, "disagree": 0}, "on_each_pair's_order": {"agree": 4, "disagree": 0, "too_close_to_tell": 6}, "mean_difference": -0.249, "mean_absolute_difference_as_percent_of_the_mean_size": 13.2, "mean_absolute_difference_in_changes_between_members_as_percent_of_their_mean_size": 12.6}, "PBEsol against r²SCAN+rVV10": {"on_each_member's_sign": {"agree": 5, "disagree": 0}, "on_each_pair's_order": {"agree": 4, "disagree": 0, "too_close_to_tell": 6}, "mean_difference": -0.353, "mean_absolute_difference_as_percent_of_the_mean_size": 18.7, "mean_absolute_difference_in_changes_between_members_as_percent_of_their_mean_size": 18.4}, "LDA against r²SCAN+rVV10": {"on_each_member's_sign": {"agree": 5, "disagree": 0}, "on_each_pair's_order": {"agree": 4, "disagree": 0, "too_close_to_tell": 6}, "mean_difference": -0.102, "mean_absolute_difference_as_percent_of_the_mean_size": 5.4, "mean_absolute_difference_in_changes_between_members_as_percent_of_their_mean_size": 27.7}, "one-shot HSE06 against r²SCAN+rVV10": {"on_each_member's_sign": {"agree": 5, "disagree": 0}, "on_each_pair's_order": {"agree": 3, "disagree": 0, "too_close_to_tell": 7}, "mean_difference": -0.372, "mean_absolute_difference_as_percent_of_the_mean_size": 19.7, "mean_absolute_difference_in_changes_between_members_as_percent_of_their_mean_size": 72.3}}}, {"quantity": "the film's energy over the compound's usual crystal, in meV per cation", "methods_and_checks": ["Single points, in VASP unless another code is named, on r²SCAN+rVV10 structures that the learned potential PET-MAD searched, at 0 K with static nuclei. One-shot HSE06 is HSE06's energy and levels on r²SCAN+rVV10's orbitals, without self-consistency. r²SCAN+rVV10's bare surface energies, as means over Wulff shapes, against 17 measured on oxides, nearly all by calorimetry on powders: 28% off on average (our mark is 25%), and 7 are too large in size; the changes between them are 79% off (mark 50%), and 37 of 49 go the right way. This missed our marks. The measurements disagree too: monoclinic ZrO2 has 3.45 J/m² by its heat of solution (Radha et al., 2009), and 1.93 by that of adsorbing water (Drazin and Castro, 2015). r²SCAN+rVV10's shifts of the outer atoms, against 18 from diffraction on TiO2, Al2O3, MgO and ZnO: 64% off on average (our mark is 40%), and 12 are too large in size; 16 of 18 have the right sign. This missed our marks. A search with twice the effort, from another seed, found a lower form, by over 0.02 J/m², in 0 of 40 bare films that keep their phase. The largest gain was 0.00 J/m², or 0% of their mean surface energy. The records give the forms so found, but a film with no such start may have missed as much."], "members": [{"member": "3 layers", "note": "A film that we count as having left this phase is 0.29 J/m² lower in r²SCAN+rVV10. Any faces with which it leaves its phase are passed over, so its faces needn't be those that it has at other thicknesses. It was cut through a plane of cations, which left at least one face grooved or stepped, with its outer plane only partly filled. Its layers here are equal groups of cations in order of their heights as cut, and one may span two planes. It's so thin that our marks say little about its phase. Its cut leaves two unlike faces.", "r²SCAN+rVV10": 1541.4, "r²SCAN": 1360.8, "PBEsol": 1278.2, "LDA": 1480.6, "one-shot HSE06": 1244.9, "HSE06": 1242.2}, {"member": "5 layers", "note": "A film that we count as having left this phase is 0.02 J/m² lower in r²SCAN+rVV10.", "r²SCAN+rVV10": 894.1, "r²SCAN": 798.1, "PBEsol": 747.8, "LDA": 847.2, "one-shot HSE06": 757.5}, {"member": "7 layers", "r²SCAN+rVV10": 639.7, "r²SCAN": 577.7, "PBEsol": 543.8, "LDA": 611.0, "one-shot HSE06": 555.6}, {"member": "8 layers", "r²SCAN+rVV10": 568.1, "r²SCAN": 515.8, "PBEsol": 485.6, "LDA": 542.4, "one-shot HSE06": 497.0}, {"member": "12 layers", "r²SCAN+rVV10": 384.4, "r²SCAN": 355.7, "PBEsol": 335.8, "LDA": 369.1, "one-shot HSE06": 347.9}], "agreement": {"margin": 3.0, "all methods": {"on_each_member's_sign": {"agree": 5, "disagree": 0}, "on_each_pair's_order": {"agree": 10, "disagree": 0}}, "r²SCAN against r²SCAN+rVV10": {"on_each_member's_sign": {"agree": 5, "disagree": 0}, "on_each_pair's_order": {"agree": 10, "disagree": 0}, "mean_difference": -83.9, "mean_absolute_difference_as_percent_of_the_mean_size": 10.4, "mean_absolute_difference_in_changes_between_members_as_percent_of_their_mean_size": 13.2}, "PBEsol against r²SCAN+rVV10": {"on_each_member's_sign": {"agree": 5, "disagree": 0}, "on_each_pair's_order": {"agree": 10, "disagree": 0}, "mean_difference": -127.0, "mean_absolute_difference_as_percent_of_the_mean_size": 15.8, "mean_absolute_difference_in_changes_between_members_as_percent_of_their_mean_size": 18.7}, "LDA against r²SCAN+rVV10": {"on_each_member's_sign": {"agree": 5, "disagree": 0}, "on_each_pair's_order": {"agree": 10, "disagree": 0}, "mean_difference": -35.5, "mean_absolute_difference_as_percent_of_the_mean_size": 4.4, "mean_absolute_difference_in_changes_between_members_as_percent_of_their_mean_size": 4.3}, "one-shot HSE06 against r²SCAN+rVV10": {"on_each_member's_sign": {"agree": 5, "disagree": 0}, "on_each_pair's_order": {"agree": 10, "disagree": 0}, "mean_difference": -125.0, "mean_absolute_difference_as_percent_of_the_mean_size": 15.5, "mean_absolute_difference_in_changes_between_members_as_percent_of_their_mean_size": 22.2}}}, {"quantity": "the film's gap, in eV", "methods_and_checks": ["Single points, in VASP unless another code is named, on r²SCAN+rVV10 structures that the learned potential PET-MAD searched, at 0 K with static nuclei. One-shot HSE06 is HSE06's energy and levels on r²SCAN+rVV10's orbitals, without self-consistency. The crystals' ionisation energies in HSE06, one-shot or self-consistent, against 9 from photoemission on oxides and GaN: 7% off on average (our mark is 10%), and 3 are too large in size; the changes between them are 71% off (mark 50%), and 24 of 27 go the right way. This missed our marks. A search with twice the effort, from another seed, found a lower form, by over 0.02 J/m², in 0 of 40 bare films that keep their phase. The largest gain was 0.00 J/m², or 0% of their mean surface energy. The records give the forms so found, but a film with no such start may have missed as much. One-shot gaps are wider than self-consistent ones by 10% in TiO2, 32% in CeO2, and within 5% of them in our other compounds that had both."], "members": [{"member": "3 layers", "note": "A film that we count as having left this phase is 0.29 J/m² lower in r²SCAN+rVV10. Any faces with which it leaves its phase are passed over, so its faces needn't be those that it has at other thicknesses. It was cut through a plane of cations, which left at least one face grooved or stepped, with its outer plane only partly filled. Its layers here are equal groups of cations in order of their heights as cut, and one may span two planes. It's so thin that our marks say little about its phase. Its cut leaves two unlike faces.", "r²SCAN+rVV10": 3.18, "one-shot HSE06": 4.36, "HSE06": 4.18}, {"member": "5 layers", "note": "A film that we count as having left this phase is 0.02 J/m² lower in r²SCAN+rVV10.", "r²SCAN+rVV10": 3.74, "one-shot HSE06": 4.83}, {"member": "7 layers", "r²SCAN+rVV10": 4.16, "one-shot HSE06": 5.33}, {"member": "8 layers", "r²SCAN+rVV10": 4.09, "one-shot HSE06": 5.28}, {"member": "12 layers", "r²SCAN+rVV10": 4.16, "one-shot HSE06": 5.3}], "agreement": {"margin": 0.05, "all methods": {"on_each_member's_sign": {"agree": 5, "disagree": 0}, "on_each_pair's_order": {"agree": 7, "disagree": 0, "too_close_to_tell": 3}}, "one-shot HSE06 against r²SCAN+rVV10": {"on_each_member's_sign": {"agree": 5, "disagree": 0}, "on_each_pair's_order": {"agree": 7, "disagree": 0, "too_close_to_tell": 3}, "mean_difference": 1.15, "mean_absolute_difference_as_percent_of_the_mean_size": 29.8, "mean_absolute_difference_in_changes_between_members_as_percent_of_their_mean_size": 10.1}}}, {"quantity": "the crystal's ionisation energy through the film's faces, as their mean, in eV", "methods_and_checks": ["Single points, in VASP unless another code is named, on r²SCAN+rVV10 structures that the learned potential PET-MAD searched, at 0 K with static nuclei. One-shot HSE06 is HSE06's energy and levels on r²SCAN+rVV10's orbitals, without self-consistency. The crystals' ionisation energies in HSE06, one-shot or self-consistent, against 9 from photoemission on oxides and GaN: 7% off on average (our mark is 10%), and 3 are too large in size; the changes between them are 71% off (mark 50%), and 24 of 27 go the right way. This missed our marks. A search with twice the effort, from another seed, found a lower form, by over 0.02 J/m², in 0 of 40 bare films that keep their phase. The largest gain was 0.00 J/m², or 0% of their mean surface energy. The records give the forms so found, but a film with no such start may have missed as much. One-shot gaps are wider than self-consistent ones by 10% in TiO2, 32% in CeO2, and within 5% of them in our other compounds that had both."], "members": [{"member": "3 layers", "note": "A film that we count as having left this phase is 0.29 J/m² lower in r²SCAN+rVV10. Any faces with which it leaves its phase are passed over, so its faces needn't be those that it has at other thicknesses. It was cut through a plane of cations, which left at least one face grooved or stepped, with its outer plane only partly filled. Its layers here are equal groups of cations in order of their heights as cut, and one may span two planes. It's so thin that our marks say little about its phase. Its cut leaves two unlike faces.", "r²SCAN+rVV10": 7.48, "one-shot HSE06": 8.25, "HSE06": 8.26}, {"member": "5 layers", "note": "A film that we count as having left this phase is 0.02 J/m² lower in r²SCAN+rVV10.", "r²SCAN+rVV10": 6.91, "one-shot HSE06": 7.66}, {"member": "7 layers", "r²SCAN+rVV10": 6.43, "one-shot HSE06": 7.18}, {"member": "8 layers", "r²SCAN+rVV10": 6.49, "one-shot HSE06": 7.24}, {"member": "12 layers", "r²SCAN+rVV10": 6.33, "one-shot HSE06": 7.08}], "agreement": {"margin": 0.05, "all methods": {"on_each_member's_sign": {"agree": 5, "disagree": 0}, "on_each_pair's_order": {"agree": 10, "disagree": 0}}, "one-shot HSE06 against r²SCAN+rVV10": {"on_each_member's_sign": {"agree": 5, "disagree": 0}, "on_each_pair's_order": {"agree": 10, "disagree": 0}, "mean_difference": 0.754, "mean_absolute_difference_as_percent_of_the_mean_size": 11.2, "mean_absolute_difference_in_changes_between_members_as_percent_of_their_mean_size": 1.4}}}, {"quantity": "the mean surface stress, in N/m", "methods_and_checks": ["Single points, in VASP unless another code is named, on r²SCAN+rVV10 structures that the learned potential PET-MAD searched, at 0 K with static nuclei. One-shot HSE06 is HSE06's energy and levels on r²SCAN+rVV10's orbitals, without self-consistency. It hasn't been checked against measurements. A search with twice the effort, from another seed, found a lower form, by over 0.02 J/m², in 0 of 40 bare films that keep their phase. The largest gain was 0.00 J/m², or 0% of their mean surface energy. The records give the forms so found, but a film with no such start may have missed as much."], "members": [{"member": "3 layers", "note": "A film that we count as having left this phase is 0.29 J/m² lower in r²SCAN+rVV10. Any faces with which it leaves its phase are passed over, so its faces needn't be those that it has at other thicknesses. It was cut through a plane of cations, which left at least one face grooved or stepped, with its outer plane only partly filled. Its layers here are equal groups of cations in order of their heights as cut, and one may span two planes. It's so thin that our marks say little about its phase. Its cut leaves two unlike faces.", "r²SCAN+rVV10": 0.32}, {"member": "5 layers", "note": "A film that we count as having left this phase is 0.02 J/m² lower in r²SCAN+rVV10.", "r²SCAN+rVV10": 2.58}, {"member": "7 layers", "r²SCAN+rVV10": 3.27}, {"member": "8 layers", "r²SCAN+rVV10": 3.21}, {"member": "12 layers", "r²SCAN+rVV10": 3.14}]}]}